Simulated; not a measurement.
{"series": "Si–Si + H₂ → Si–H + H–Si, at the vacancy that O168 leaves in a stack of amorphous HfO₂ on amorphous SiO₂, and in stacks of the same bonding, by the share of Zr among Hf and Zr", "what_changes": "the share of Zr among Hf and Zr", "about": "These values are gathered from the members' own records, and the series may have further members that aren't given here. A pair of members is compared in the methods that have both. The methods disagree on it if two put it in opposite orders, each by more than any stated margin, and it's otherwise too close to tell if one is within that margin. Signs are counted likewise. A percentage is null where the mean size is within the margin. Agreement between methods doesn't show that they're right.", "quantities": [{"quantity": "the barrier from the start, in eV", "methods_and_checks": ["Plane-wave PAW DFT, with waves that fade out about a cutoff of 510 eV and end at 561, the one k-point (¼, ¼, ¼) and 0.01 eV of Gaussian smearing. A learned potential proposed each route, and r²SCAN and HSE06 each relaxed its ends and its elastic band, unless a member's note says otherwise. The other hybrids are single points on HSE06's path, and the other functionals on r²SCAN's. Each member has its own lowest route, so the partner atoms can differ, as well as what the series changes. A route has a start and an end. Each is this route's own local minimum, with the reactants or the products side by side, and their lowest form can lie well under it. A site alone was relaxed once from the clean stack's structure, with no search for lower forms. Against 10 measured activation energies of H₂'s reaction with dangling bonds and of the H's loss, with zero-point terms, HSE06 was 0.35 eV off on average (16% of their size). That missed our marks, but beat predicting no change between like cases. The others' mean misses were: HISS 0.36 eV (17%), r²SCAN 0.39 eV (18%). At the Si and Ge of a channel, its barriers counted from H₂ in the gas were on average 0.33 eV too low (21%), and its energies to free an H atom 0.48 eV too high (18%). Some of the measured barriers count from H₂ dissolved in the oxide, which could move that first error by 0.1 eV (6%) either way. Those are all in Si, SiGe, SiC or SiO₂, and no other material's, passivant's or step's energy was checked."], "members": [{"member": "0%: a vacancy of O, with amorphous HfO₂", "note": "In r²SCAN another route's end, with the products placed otherwise, lies 0.81 eV under this one's, so the barrier from there is that much higher.", "HSE06": 3.38, "HISS": 3.51, "r²SCAN": 3.29, "r²SCAN+rVV10": 3.27, "RPBE": 3.53}, {"member": "50%: a vacancy of O, with amorphous Hf₀.₅Zr₀.₅O₂", "note": "In r²SCAN another route's end, with the products placed otherwise, lies 0.88 eV under this one's, so the barrier from there is that much higher. The two paths differ in whether Hf28–O89 changes, so some of the functionals' spread may come from that.", "HSE06": 3.38, "HISS": 3.51, "r²SCAN": 3.3, "r²SCAN+rVV10": 3.27, "RPBE": 3.53}, {"member": "100%: a vacancy of O, with amorphous ZrO₂", "note": "In HSE06 and r²SCAN an atom over 5 Å away moves by over 0.4 Å between the ends, so the energies may include a change in the stack itself. The two paths differ in whether Zr6–O79 changes, so some of the functionals' spread may come from that.", "HSE06": 2.43, "HISS": 2.64, "r²SCAN": 2.36, "r²SCAN+rVV10": 2.38, "RPBE": 2.22}], "agreement": {"margin": 0.05, "all methods": {"on_each_member's_sign": {"agree": 3, "disagree": 0}, "on_each_pair's_order": {"agree": 2, "disagree": 0, "too_close_to_tell": 1}}, "HISS against HSE06": {"on_each_member's_sign": {"agree": 3, "disagree": 0}, "on_each_pair's_order": {"agree": 2, "disagree": 0, "too_close_to_tell": 1}, "mean_difference": 0.157, "mean_absolute_difference_as_percent_of_the_mean_size": 5.1, "mean_absolute_difference_in_changes_between_members_as_percent_of_their_mean_size": 8.4}, "r²SCAN against HSE06": {"on_each_member's_sign": {"agree": 3, "disagree": 0}, "on_each_pair's_order": {"agree": 2, "disagree": 0, "too_close_to_tell": 1}, "mean_difference": -0.08, "mean_absolute_difference_as_percent_of_the_mean_size": 2.6, "mean_absolute_difference_in_changes_between_members_as_percent_of_their_mean_size": 2.1}, "r²SCAN+rVV10 against HSE06": {"on_each_member's_sign": {"agree": 3, "disagree": 0}, "on_each_pair's_order": {"agree": 2, "disagree": 0, "too_close_to_tell": 1}, "mean_difference": -0.09, "mean_absolute_difference_as_percent_of_the_mean_size": 2.9, "mean_absolute_difference_in_changes_between_members_as_percent_of_their_mean_size": 6.3}, "RPBE against HSE06": {"on_each_member's_sign": {"agree": 3, "disagree": 0}, "on_each_pair's_order": {"agree": 2, "disagree": 0, "too_close_to_tell": 1}, "mean_difference": 0.03, "mean_absolute_difference_as_percent_of_the_mean_size": 5.5, "mean_absolute_difference_in_changes_between_members_as_percent_of_their_mean_size": 37.9}}}, {"quantity": "the reverse barrier, in eV", "methods_and_checks": ["Plane-wave PAW DFT, with waves that fade out about a cutoff of 510 eV and end at 561, the one k-point (¼, ¼, ¼) and 0.01 eV of Gaussian smearing. A learned potential proposed each route, and r²SCAN and HSE06 each relaxed its ends and its elastic band, unless a member's note says otherwise. The other hybrids are single points on HSE06's path, and the other functionals on r²SCAN's. Each member has its own lowest route, so the partner atoms can differ, as well as what the series changes. A route has a start and an end. Each is this route's own local minimum, with the reactants or the products side by side, and their lowest form can lie well under it. A site alone was relaxed once from the clean stack's structure, with no search for lower forms. Against 10 measured activation energies of H₂'s reaction with dangling bonds and of the H's loss, with zero-point terms, HSE06 was 0.35 eV off on average (16% of their size). That missed our marks, but beat predicting no change between like cases. The others' mean misses were: HISS 0.36 eV (17%), r²SCAN 0.39 eV (18%). At the Si and Ge of a channel, its barriers counted from H₂ in the gas were on average 0.33 eV too low (21%), and its energies to free an H atom 0.48 eV too high (18%). Some of the measured barriers count from H₂ dissolved in the oxide, which could move that first error by 0.1 eV (6%) either way. Those are all in Si, SiGe, SiC or SiO₂, and no other material's, passivant's or step's energy was checked."], "members": [{"member": "0%: a vacancy of O, with amorphous HfO₂", "note": "In r²SCAN another route's end, with the products placed otherwise, lies 0.81 eV under this one's, so the barrier from there is that much higher.", "HSE06": 1.8, "HISS": 1.91, "r²SCAN": 1.75, "r²SCAN+rVV10": 1.71, "RPBE": 1.97}, {"member": "50%: a vacancy of O, with amorphous Hf₀.₅Zr₀.₅O₂", "note": "In r²SCAN another route's end, with the products placed otherwise, lies 0.88 eV under this one's, so the barrier from there is that much higher. The two paths differ in whether Hf28–O89 changes, so some of the functionals' spread may come from that.", "HSE06": 1.76, "HISS": 1.88, "r²SCAN": 1.74, "r²SCAN+rVV10": 1.7, "RPBE": 1.94}, {"member": "100%: a vacancy of O, with amorphous ZrO₂", "note": "In HSE06 and r²SCAN an atom over 5 Å away moves by over 0.4 Å between the ends, so the energies may include a change in the stack itself. The two paths differ in whether Zr6–O79 changes, so some of the functionals' spread may come from that.", "HSE06": 2.41, "HISS": 2.72, "r²SCAN": 2.27, "r²SCAN+rVV10": 2.29, "RPBE": 1.9}], "agreement": {"margin": 0.05, "all methods": {"on_each_member's_sign": {"agree": 3, "disagree": 0}, "on_each_pair's_order": {"agree": 0, "disagree": 1, "too_close_to_tell": 2}}, "HISS against HSE06": {"on_each_member's_sign": {"agree": 3, "disagree": 0}, "on_each_pair's_order": {"agree": 2, "disagree": 0, "too_close_to_tell": 1}, "mean_difference": 0.18, "mean_absolute_difference_as_percent_of_the_mean_size": 9.0, "mean_absolute_difference_in_changes_between_members_as_percent_of_their_mean_size": 30.8}, "r²SCAN against HSE06": {"on_each_member's_sign": {"agree": 3, "disagree": 0}, "on_each_pair's_order": {"agree": 2, "disagree": 0, "too_close_to_tell": 1}, "mean_difference": -0.07, "mean_absolute_difference_as_percent_of_the_mean_size": 3.5, "mean_absolute_difference_in_changes_between_members_as_percent_of_their_mean_size": 18.5}, "r²SCAN+rVV10 against HSE06": {"on_each_member's_sign": {"agree": 3, "disagree": 0}, "on_each_pair's_order": {"agree": 2, "disagree": 0, "too_close_to_tell": 1}, "mean_difference": -0.09, "mean_absolute_difference_as_percent_of_the_mean_size": 4.5, "mean_absolute_difference_in_changes_between_members_as_percent_of_their_mean_size": 9.2}, "RPBE against HSE06": {"on_each_member's_sign": {"agree": 3, "disagree": 0}, "on_each_pair's_order": {"agree": 0, "disagree": 1, "too_close_to_tell": 2}, "mean_difference": -0.0533, "mean_absolute_difference_as_percent_of_the_mean_size": 14.4, "mean_absolute_difference_in_changes_between_members_as_percent_of_their_mean_size": 106.2}}}, {"quantity": "the reaction energy, in eV", "methods_and_checks": ["Plane-wave PAW DFT, with waves that fade out about a cutoff of 510 eV and end at 561, the one k-point (¼, ¼, ¼) and 0.01 eV of Gaussian smearing. A learned potential proposed each route, and r²SCAN and HSE06 each relaxed its ends and its elastic band, unless a member's note says otherwise. The other hybrids are single points on HSE06's path, and the other functionals on r²SCAN's. Each member has its own lowest route, so the partner atoms can differ, as well as what the series changes. A route has a start and an end. Each is this route's own local minimum, with the reactants or the products side by side, and their lowest form can lie well under it. A site alone was relaxed once from the clean stack's structure, with no search for lower forms. Against 10 measured activation energies of H₂'s reaction with dangling bonds and of the H's loss, with zero-point terms, HSE06 was 0.35 eV off on average (16% of their size). That missed our marks, but beat predicting no change between like cases. The others' mean misses were: HISS 0.36 eV (17%), r²SCAN 0.39 eV (18%). At the Si and Ge of a channel, its barriers counted from H₂ in the gas were on average 0.33 eV too low (21%), and its energies to free an H atom 0.48 eV too high (18%). Some of the measured barriers count from H₂ dissolved in the oxide, which could move that first error by 0.1 eV (6%) either way. Those are all in Si, SiGe, SiC or SiO₂, and no other material's, passivant's or step's energy was checked."], "members": [{"member": "0%: a vacancy of O, with amorphous HfO₂", "note": "In r²SCAN another route's end, with the products placed otherwise, lies 0.81 eV under this one's, so the barrier from there is that much higher.", "HSE06": 1.59, "HISS": 1.6, "r²SCAN": 1.54, "r²SCAN+rVV10": 1.55, "RPBE": 1.57}, {"member": "50%: a vacancy of O, with amorphous Hf₀.₅Zr₀.₅O₂", "note": "In r²SCAN another route's end, with the products placed otherwise, lies 0.88 eV under this one's, so the barrier from there is that much higher. The two paths differ in whether Hf28–O89 changes, so some of the functionals' spread may come from that.", "HSE06": 1.62, "HISS": 1.63, "r²SCAN": 1.55, "r²SCAN+rVV10": 1.57, "RPBE": 1.59}, {"member": "100%: a vacancy of O, with amorphous ZrO₂", "note": "In HSE06 and r²SCAN an atom over 5 Å away moves by over 0.4 Å between the ends, so the energies may include a change in the stack itself. The two paths differ in whether Zr6–O79 changes, so some of the functionals' spread may come from that.", "HSE06": 0.02, "HISS": -0.08, "r²SCAN": 0.1, "r²SCAN+rVV10": 0.09, "RPBE": 0.33}], "agreement": {"margin": 0.05, "all methods": {"on_each_member's_sign": {"agree": 2, "disagree": 1}, "on_each_pair's_order": {"agree": 2, "disagree": 0, "too_close_to_tell": 1}}, "HISS against HSE06": {"on_each_member's_sign": {"agree": 2, "disagree": 0, "too_close_to_tell": 1}, "on_each_pair's_order": {"agree": 2, "disagree": 0, "too_close_to_tell": 1}, "mean_difference": -0.0267, "mean_absolute_difference_as_percent_of_the_mean_size": 3.7, "mean_absolute_difference_in_changes_between_members_as_percent_of_their_mean_size": 6.9}, "r²SCAN against HSE06": {"on_each_member's_sign": {"agree": 2, "disagree": 0, "too_close_to_tell": 1}, "on_each_pair's_order": {"agree": 2, "disagree": 0, "too_close_to_tell": 1}, "mean_difference": -0.0133, "mean_absolute_difference_as_percent_of_the_mean_size": 6.2, "mean_absolute_difference_in_changes_between_members_as_percent_of_their_mean_size": 9.4}, "r²SCAN+rVV10 against HSE06": {"on_each_member's_sign": {"agree": 2, "disagree": 0, "too_close_to_tell": 1}, "on_each_pair's_order": {"agree": 2, "disagree": 0, "too_close_to_tell": 1}, "mean_difference": -0.00667, "mean_absolute_difference_as_percent_of_the_mean_size": 5.0, "mean_absolute_difference_in_changes_between_members_as_percent_of_their_mean_size": 7.5}, "RPBE against HSE06": {"on_each_member's_sign": {"agree": 2, "disagree": 0, "too_close_to_tell": 1}, "on_each_pair's_order": {"agree": 2, "disagree": 0, "too_close_to_tell": 1}, "mean_difference": 0.0867, "mean_absolute_difference_as_percent_of_the_mean_size": 11.1, "mean_absolute_difference_in_changes_between_members_as_percent_of_their_mean_size": 21.2}}}, {"quantity": "the top's height over the separated reactants, with the site neutral, any molecule in the gas and any carrier at the band edge of the material that each member names, in eV", "methods_and_checks": ["Plane-wave PAW DFT, with waves that fade out about a cutoff of 510 eV and end at 561, the one k-point (¼, ¼, ¼) and 0.01 eV of Gaussian smearing. A learned potential proposed each route, and r²SCAN and HSE06 each relaxed its ends and its elastic band, unless a member's note says otherwise. The other hybrids are single points on HSE06's path, and the other functionals on r²SCAN's. Each member has its own lowest route, so the partner atoms can differ, as well as what the series changes. A route has a start and an end. Each is this route's own local minimum, with the reactants or the products side by side, and their lowest form can lie well under it. A site alone was relaxed once from the clean stack's structure, with no search for lower forms. Against 10 measured activation energies of H₂'s reaction with dangling bonds and of the H's loss, with zero-point terms, HSE06 was 0.35 eV off on average (16% of their size). That missed our marks, but beat predicting no change between like cases. The others' mean misses were: HISS 0.36 eV (17%), r²SCAN 0.39 eV (18%). At the Si and Ge of a channel, its barriers counted from H₂ in the gas were on average 0.33 eV too low (21%), and its energies to free an H atom 0.48 eV too high (18%). Some of the measured barriers count from H₂ dissolved in the oxide, which could move that first error by 0.1 eV (6%) either way. Those are all in Si, SiGe, SiC or SiO₂, and no other material's, passivant's or step's energy was checked."], "members": [{"member": "0%: a vacancy of O, with amorphous HfO₂", "note": "In r²SCAN another route's end, with the products placed otherwise, lies 0.81 eV under this one's, so the barrier from there is that much higher.", "HSE06": 3.37, "HISS": 3.49, "r²SCAN": 3.26, "r²SCAN+rVV10": 3.15, "RPBE": 3.58}, {"member": "50%: a vacancy of O, with amorphous Hf₀.₅Zr₀.₅O₂", "note": "In r²SCAN another route's end, with the products placed otherwise, lies 0.88 eV under this one's, so the barrier from there is that much higher. The two paths differ in whether Hf28–O89 changes, so some of the functionals' spread may come from that.", "HSE06": 3.36, "HISS": 3.48, "r²SCAN": 3.26, "r²SCAN+rVV10": 3.15, "RPBE": 3.57}, {"member": "100%: a vacancy of O, with amorphous ZrO₂", "note": "In HSE06 and r²SCAN an atom over 5 Å away moves by over 0.4 Å between the ends, so the energies may include a change in the stack itself. The two paths differ in whether Zr6–O79 changes, so some of the functionals' spread may come from that.", "HSE06": 2.95, "HISS": 3.1, "r²SCAN": 2.77, "r²SCAN+rVV10": 2.68, "RPBE": 3.06}], "agreement": {"margin": 0.05, "all methods": {"on_each_member's_sign": {"agree": 3, "disagree": 0}, "on_each_pair's_order": {"agree": 2, "disagree": 0, "too_close_to_tell": 1}}, "HISS against HSE06": {"on_each_member's_sign": {"agree": 3, "disagree": 0}, "on_each_pair's_order": {"agree": 2, "disagree": 0, "too_close_to_tell": 1}, "mean_difference": 0.13, "mean_absolute_difference_as_percent_of_the_mean_size": 4.0, "mean_absolute_difference_in_changes_between_members_as_percent_of_their_mean_size": 7.1}, "r²SCAN against HSE06": {"on_each_member's_sign": {"agree": 3, "disagree": 0}, "on_each_pair's_order": {"agree": 2, "disagree": 0, "too_close_to_tell": 1}, "mean_difference": -0.13, "mean_absolute_difference_as_percent_of_the_mean_size": 4.0, "mean_absolute_difference_in_changes_between_members_as_percent_of_their_mean_size": 19.0}, "r²SCAN+rVV10 against HSE06": {"on_each_member's_sign": {"agree": 3, "disagree": 0}, "on_each_pair's_order": {"agree": 2, "disagree": 0, "too_close_to_tell": 1}, "mean_difference": -0.233, "mean_absolute_difference_as_percent_of_the_mean_size": 7.2, "mean_absolute_difference_in_changes_between_members_as_percent_of_their_mean_size": 14.3}, "RPBE against HSE06": {"on_each_member's_sign": {"agree": 3, "disagree": 0}, "on_each_pair's_order": {"agree": 2, "disagree": 0, "too_close_to_tell": 1}, "mean_difference": 0.177, "mean_absolute_difference_as_percent_of_the_mean_size": 5.5, "mean_absolute_difference_in_changes_between_members_as_percent_of_their_mean_size": 23.8}}}]}